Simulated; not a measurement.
{"title": "Solution and diffusion of O in amorphous W₃₆Si₁₄N₅₀", "host": "amorphous W₃₆Si₁₄N₅₀", "guest": "O", "method": "Plane-wave PAW DFT in VASP 6.6.1, as means over periodic cells of 100 to 120 atoms that learned potentials quenched. The learned potential PET-MAD-S 1.6 mapped the guest's sites and hops. r²SCAN chose among them, and relaxed the lowest site and the highest saddle. PBEsol and RPBE are single points on those structures, scaled to their own volumes of the host, and may themselves prefer others. The searches, relaxations and vibrations used 400 eV, the k-point (¼, ¼, ¼), Gaussian smearing of 0.15 eV and, for most elements, cheaper PAW files. The final single points used 500 eV, a shifted 2×2×2 mesh and smearing of 0.1 eV, extrapolated to none, with the files N_GW_new, O_GW_new, Si, W_sv. Atoms were moved without spin. r²SCAN's final run was repeated from starting moments for the glass alone, and for another structure if that or a rough test of its own gained over 0.01 eV. The lower counts, and the other methods have no spin. r²SCAN favours moments, so a few μB in a cell needn't mean that the real glass is magnetic. The potential's own forces on the glass alone were subtracted from it, and we added weak springs against the glass's rearrangements, which it puts too low. Sites and tops were ranked by DFT's single points, less the potential's estimate of their further relaxation, and it also chose the steps of DFT's relaxations. The highest saddle was converged on DFT's forces, has a negative curvature along its mode, and was relaxed to both sides. The energies of the other sites and tops are r²SCAN's single points at structures that the potential relaxed, and so are too high, and can lie over the converged saddle. The chain's neighbours and jumps are all the potential's, and its sample of places is spread evenly over the potential's ranking.", "lab_check": "This sort of case hasn't been checked against measurements. For H in metallic glasses, the same calculation mostly gave barriers that were too high, by 30 to 80%, and too low a D.", "known_errors": "Six cells with H, O or F were repeated in r²SCAN in four ways: on a 3×3×3 mesh, at 600 eV with more exact PAW files, relaxed on the final settings, and in a second program (our DFT code). The activation energy of diffusion moved by at most 0.08 eV or 6%, and the solution energy by at most 0.03 eV or 14% for H, and 0.11 eV or 3% for O and F. The search can err by more. A harder map, from another seed, changed neither energy in three cells with H. In six with O or F it left the solution energy alone, and changed the activation energy by −7 to +3%, or once by −13% through a fall of the glass's own. In three with Cl it moved the solution energy by −0.9 to +0.2 eV (up to 70%), and the activation energy by −8 to +39%. Relaxing four more sites in DFT gave a lower total energy in 2 of 12 cells with O or F, by 8 and 24% of the activation energy, perhaps through falls of the glass's own. No other guest had these tests. They came before a further search, with the guest in each host atom's place, which a cell names if it had it. Between the cells of one glass, the activation energy of diffusion has a standard deviation of about 15%. The solution energy's is 0.06 eV for H in alloys and 0.2 eV in nitrides and carbides (of a typical 0.4 eV), 0.2 to 0.3 eV for N, O and F (about 10%), 0.3 to 0.4 eV for B, C and Cl (35 to 50%), and 0.2, 0.45 and 0.7 eV for He, S and Ar (about 20%). Br's is 0.7 eV, as large as its typical value. A smaller difference between two hosts may be chance.", "the_host": {"cells": "3 periodic cells with no surface, chosen from four or five for a low energy and no strong Bragg peak, though so small a cell can be partly ordered or demixed. Learned potentials quenched them from the melt (NEP89, under 1 GPa, at about 100 K/ps; PET-MAD-S 1.6 at about 200 K/ps), with springs to keep hot anions from pairing. The learned PET-MAD-S 1.6 annealed each briefly and kept whichever of 410 or more local disturbances, swaps of unlike atoms among them, lowered it, and r²SCAN relaxed it to about zero stress, in our DFT code, which also gave its density and modulus. Such a glass can still settle further, and a deposited film can be more porous, less pure or crystalline.", "atoms_in_a_cell": {"N": 56, "Si": 16, "W": 40}, "density_g_cm3": 10.64, "rough_bulk_modulus_GPa": 210.0, "N_within_2.2_Å_of_a_Si_by_cell": [3.2, 3.2, 3.1]}, "definitions": "The guest is one added, neutral atom in a cell of fixed size. No atom is taken out, so a slow reaction with the film could end lower. Its solution energy is that of the lowest site found, over the glass and one atom's share of triplet O₂ gas, in the same method. The activation energy of permeation is that of the highest saddle on the lowest chain of hops found that repeats without end, in whichever direction is easiest, from the same zero, and can be negative. That of diffusion is the difference of the two. Both are for a dilute guest that has found the lowest site, with no pores, surfaces or other guests, and none of the three includes vibrations. A chain restores the glass once in each period, so any easier way that leaves it changed, as by trading places with its atoms, is missed. Sites at which the potential shows that the glass has had a fall of its own aren't used. Where DFT still finds that the glass's moves at the site or the saddle lower it without the guest, that energy counts from the lower glass. The guest's own damage can hide such a fall, and none is taken out of the total energies of the chain and the other places. Vibrations are the guest's own, harmonic, with the host held, and at the saddle the two highest count. All three can be real there, since the unstable mode also moves the host. A zero-point term is to be added to its energy. D can be off by several orders of magnitude, and by most when cold. It's the chain's mean squared jump times the quantum harmonic rate from the lowest site over the highest saddle, with no tunnelling, no other sites filled and no other saddles. Its mean over the cells is geometric. A partial volume comes from the rise in pressure and the host's rough bulk modulus, and so does the estimated change at a relaxed volume, which isn't included in any value. Neighbours are at most 15% farther than the nearest atom, or 28% once each distance is divided by the sum of the two covalent radii. atoms_near gives the x, y and z from the guest, in Å, of the atoms within 3.4 Å. Charges are Bader's.", "means_over_the_cells": {"solution_energy_eV": {"r²SCAN": -4.38, "PBEsol": -4.01, "RPBE": -3.54}, "activation_energy_of_permeation_eV": {"r²SCAN": -0.47, "PBEsol": -0.67, "RPBE": -0.07}, "activation_energy_of_diffusion_eV": {"r²SCAN": 3.91, "PBEsol": 3.35, "RPBE": 3.47}, "zero-point_terms_eV": {"r²SCAN": {"solution_energy": 0.05, "activation_energy_of_permeation": 0.02, "activation_energy_of_diffusion": -0.02}}, "log10_of_D_in_m²_per_s": {"25 °C": {"r²SCAN": -72.4, "PBEsol": -62.9, "RPBE": -65.0, "spread": 9.5}, "100 °C": {"r²SCAN": -59.2, "PBEsol": -51.6, "RPBE": -53.3, "spread": 7.6}, "400 °C": {"r²SCAN": -35.7, "PBEsol": -31.5, "RPBE": -32.4, "spread": 4.2}}, "log10_of_the_ideal_gas's_pressure_in_bar_that_half_fills_the_lowest_site": {"25 °C": {"r²SCAN": -137.6, "PBEsol": -125.3, "RPBE": -109.1, "spread": 28.4}, "100 °C": {"r²SCAN": -108.0, "PBEsol": -98.2, "RPBE": -85.3, "spread": 22.7}, "400 °C": {"r²SCAN": -55.6, "PBEsol": -50.2, "RPBE": -43.1, "spread": 12.6}}}, "methods_agree_on_the_sign_of": {"solution_energy": true, "activation_energy_of_permeation": true}, "methods'_spread_as_a_%_of_the_activation_energy_of_diffusion": 14, "by_cell": {"cell 1": {"search": "On the potential, 220 starts, 100 shakes of the lower sites and 561 rough paths gave sites at 120 places over 1 Å apart, and 43 saddles. No saddles were found to join 14 of the paths that were refined, which count by their highest points. In its further search for the lowest site, 1516 starts had the guest in a host atom's place, and that atom in a hole beside it.", "solution_energy_eV": {"r²SCAN": -4.46, "PBEsol": -4.07, "RPBE": -3.52}, "activation_energy_of_permeation_eV": {"r²SCAN": -0.24, "PBEsol": -0.39, "RPBE": 0.15}, "activation_energy_of_diffusion_eV": {"r²SCAN": 4.21, "PBEsol": 3.68, "RPBE": 3.67}, "r²SCAN": {"lowest_site": {"neighbours_Å": "Si 1.67, W 2.20, W 2.51, W 2.58", "charge_e": -1.47, "cell's_moment_μB": {"with_the_guest": 0.0, "glass_alone": 0.0}, "wavenumbers_per_cm": "326, 361, 650", "partial_volume_Å³": 1.0, "estimated_change_at_a_relaxed_volume_eV": -0.01, "host's_largest_move_Å": "Si 1.13", "without_the_guest": "the glass relaxes to another state, at +0.15 eV on the searches' settings", "atoms_near": "Si -0.36 -0.02 1.63; W 1.87 0.66 -0.96; W -1.02 1.20 -1.96; N -2.16 0.26 1.36; W 0.04 -1.87 -1.78; N 0.51 2.25 -1.25; N 2.57 -0.44 0.65; N -1.57 -2.27 -0.21; N -0.25 -1.58 2.31; Si -2.68 -0.87 0.05; Si -0.38 -2.65 1.04; N 0.93 -2.77 -0.04; N 0.72 0.89 2.71; N 1.99 -1.21 -1.95; N -2.72 -0.14 -1.51; N -0.40 2.90 1.21; N -0.55 -0.39 -3.27"}, "highest_saddle": {"neighbours_Å": "Si 1.64, Si 1.66", "charge_e": -1.63, "cell's_moment_μB": {"with_the_guest": 0.0, "glass_alone": 0.0}, "wavenumbers_per_cm": "181i, 502, 965", "partial_volume_Å³": 7.8, "estimated_change_at_a_relaxed_volume_eV": -0.08, "host's_largest_move_Å": "N 0.45", "without_the_guest": "the glass relaxes back", "atoms_near": "Si 1.57 0.35 -0.30; Si -1.61 -0.10 0.38; N -0.83 -0.99 1.73; N 0.66 1.05 -1.87; Si 0.49 -1.94 1.12; N 2.01 -1.14 0.66; N -1.92 1.18 -1.00; Si -0.11 -0.39 -2.67; N 2.20 1.43 0.87; Si -0.61 2.27 -1.48; N -0.16 -2.92 -0.19; W -2.02 -2.27 -1.13; N 2.96 0.14 -1.41; N -3.01 0.39 1.45"}, "total_energies_over_the_lowest_site's_on_the_searches'_settings_eV": {"an_even_sample_of_the_places": [["2 W", 2.24], ["1 Si, 1 W", 2.2], ["3 W", 2.71], ["1 N, 4 W", 3.48], ["1 Si, 2 W", 4.03], ["1 Si, 1 W", 4.31], ["1 N, 1 Si, 1 W", 4.68], ["1 N, 2 W", 5.38], ["1 N, 3 W", 5.78], ["1 N, 2 W", 7.28]], "one_period_of_the_chain": [{"from": "1 Si, 2 W", "site_eV": 2.13, "jump_Å": 3.1, "through": "2 Si", "converged_saddle_eV": 4.32}, {"from": "2 Si", "site_eV": 2.63, "jump_Å": 1.3, "through": "1 Si", "top_eV": 3.06}, {"from": "2 Si", "site_eV": 2.41, "jump_Å": 0.4, "through": "2 Si, 1 W", "top_eV": 2.45}, {"from": "2 Si, 1 W", "site_eV": 2.38, "jump_Å": 0.8, "through": "1 Si, 1 W", "top_eV": 2.87}, {"from": "1 Si, 1 W", "site_eV": 2.33, "jump_Å": 1.2, "through": "1 Si, 1 W", "top_eV": 3.14}, {"from": "1 Si, 1 W", "site_eV": 2.25, "jump_Å": 1.6, "through": "2 Si, 1 W", "top_eV": 3.19}, {"from": "2 Si, 1 W", "site_eV": 2.52, "jump_Å": 1.0, "through": "2 Si, 1 W", "top_eV": 2.5}, {"from": "2 Si, 1 W", "site_eV": 2.32, "jump_Å": 1.9, "through": "1 Si", "top_eV": 3.9}, {"from": "1 Si, 1 W", "site_eV": 3.22, "jump_Å": 1.9, "through": "1 Si, 2 W", "rough_path's_top_eV": 3.32}, {"from": "2 W", "site_eV": 2.24, "jump_Å": 3.7, "through": "1 W", "top_eV": 3.8}, {"from": "1 Si, 3 W", "site_eV": 1.46, "jump_Å": 2.1, "through": "1 Si, 2 W", "top_eV": 3.48}, {"from": "2 Si, 2 W", "site_eV": 2.61, "jump_Å": 1.0, "through": "2 Si, 2 W", "top_eV": 2.62}]}}}, "cell 2": {"search": "On the potential, 220 starts, 100 shakes of the lower sites and 565 rough paths gave sites at 131 places over 1 Å apart, and 44 saddles. No saddles were found to join 19 of the paths that were refined, which count by their highest points. In its further search for the lowest site, 1526 starts had the guest in a host atom's place, and that atom in a hole beside it.", "solution_energy_eV": {"r²SCAN": -4.3, "PBEsol": -3.86, "RPBE": -3.49}, "activation_energy_of_permeation_eV": {"r²SCAN": -0.62, "PBEsol": -0.83, "RPBE": -0.14}, "activation_energy_of_diffusion_eV": {"r²SCAN": 3.68, "PBEsol": 3.03, "RPBE": 3.35}, "r²SCAN": {"lowest_site": {"neighbours_Å": "Si 1.60, Si 1.65, W 2.65", "charge_e": -1.63, "cell's_moment_μB": {"with_the_guest": 0.66, "glass_alone": 0.51}, "wavenumbers_per_cm": "270, 495, 965", "partial_volume_Å³": 6.0, "estimated_change_at_a_relaxed_volume_eV": -0.06, "host's_largest_move_Å": "Si 0.31", "without_the_guest": "the glass relaxes back", "atoms_near": "Si 0.66 -0.34 1.42; Si 0.71 0.23 -1.46; N -0.79 -0.30 -2.28; W -1.53 -1.94 -0.93; N 2.04 -1.33 1.06; N 1.02 1.09 2.20; N -1.92 1.76 -0.70; N -0.23 -1.54 2.25; N 1.19 1.86 -1.68; N 1.92 -1.03 -1.75; N -2.90 -0.59 -0.24; W 1.45 -2.77 -0.56; Si -1.98 1.10 -2.30"}, "highest_saddle": {"neighbours_Å": "Si 1.80, W 2.03, W 2.13", "charge_e": -1.34, "cell's_moment_μB": {"with_the_guest": 0.78, "glass_alone": 0.51}, "wavenumbers_per_cm": "201, 231, 641", "partial_volume_Å³": 1.8, "estimated_change_at_a_relaxed_volume_eV": -0.01, "host's_largest_move_Å": "N 0.41", "without_the_guest": "the glass relaxes back", "atoms_near": "Si 0.22 -1.22 -1.31; W 0.45 1.80 -0.83; W -0.06 1.37 1.63; N 0.75 0.28 -2.06; Si 0.00 -2.02 1.18; N 0.37 -0.73 2.26; N -2.48 0.18 -0.79; N -1.29 -1.81 -2.13; N -2.21 1.28 1.81; W -2.44 2.09 -0.20; N 2.04 1.28 2.20; Si 1.97 -0.41 2.61; N -1.11 2.62 -1.80"}, "total_energies_over_the_lowest_site's_on_the_searches'_settings_eV": {"an_even_sample_of_the_places": [["2 Si", 1.56], ["1 Si, 2 W", 2.37], ["1 N, 4 W", 3.19], ["1 Si, 4 W", 3.18], ["1 Si, 1 W", 3.39], ["3 N, 5 W", 4.11], ["2 Si, 1 W", 4.22], ["1 N, 2 W", 4.76], ["1 N, 1 Si, 1 W", 5.29], ["1 N, 2 W", 5.91]], "one_period_of_the_chain": [{"from": "2 Si", "site_eV": 0.05, "jump_Å": 2.3, "through": "1 Si, 2 W", "converged_saddle_eV": 3.69}, {"from": "3 W", "site_eV": 2.99, "jump_Å": 2.3, "through": "2 W", "top_eV": 3.47}, {"from": "3 W", "site_eV": 2.59, "jump_Å": 0.8, "through": "3 W", "rough_path's_top_eV": 2.77}, {"from": "3 W", "site_eV": 2.49, "jump_Å": 0.8, "through": "1 N, 4 W", "rough_path's_top_eV": 2.37}, {"from": "1 N, 4 W", "site_eV": 2.19, "jump_Å": 3.3, "through": "3 W", "top_eV": 4.0}, {"from": "1 Si, 4 W", "site_eV": 2.31, "jump_Å": 1.0, "through": "1 Si, 4 W", "top_eV": 2.26}, {"from": "1 Si, 2 W", "site_eV": 1.8, "jump_Å": 2.4, "through": "1 Si, 2 W", "top_eV": 3.36}, {"from": "1 Si, 4 W", "site_eV": 3.18, "jump_Å": 1.5, "through": "1 Si, 2 W", "rough_path's_top_eV": 3.81}, {"from": "1 Si, 3 W", "site_eV": 3.14, "jump_Å": 0.3, "through": "1 Si, 2 W", "top_eV": 3.74}, {"from": "1 Si, 2 W", "site_eV": 3.93, "jump_Å": 1.2, "saddle": "none on the potential"}, {"from": "3 W", "site_eV": 2.99, "jump_Å": 0.9, "through": "4 W", "top_eV": 3.8}, {"from": "4 W", "site_eV": 3.86, "jump_Å": 1.6, "through": "3 W", "converged_saddle_eV": 3.29}, {"from": "1 Si, 3 W", "site_eV": 2.24, "jump_Å": 1.9, "through": "1 Si, 3 W", "top_eV": 3.03}]}}}, "cell 3": {"search": "On the potential, 220 starts, 100 shakes of the lower sites and 359 rough paths gave sites at 120 places over 1 Å apart, and 19 saddles. No saddles were found to join 6 of the paths that were refined, which count by their highest points. Of its 174 minima, 3 weren't used, as the glass there had made a move that, on the potential, also lowers it without the guest. In its further search for the lowest site, 1493 starts had the guest in a host atom's place, and that atom in a hole beside it.", "solution_energy_eV": {"r²SCAN": -4.37, "PBEsol": -4.11, "RPBE": -3.6}, "activation_energy_of_permeation_eV": {"r²SCAN": -0.54, "PBEsol": -0.78, "RPBE": -0.21}, "activation_energy_of_diffusion_eV": {"r²SCAN": 3.82, "PBEsol": 3.33, "RPBE": 3.39}, "r²SCAN": {"lowest_site": {"neighbours_Å": "Si 1.63, W 2.02, W 2.21", "charge_e": -1.46, "cell's_moment_μB": {"with_the_guest": 0.0, "glass_alone": 0.0}, "wavenumbers_per_cm": "340, 473, 818", "partial_volume_Å³": 5.3, "estimated_change_at_a_relaxed_volume_eV": -0.04, "host's_largest_move_Å": "Si 0.37", "without_the_guest": "the glass relaxes back", "atoms_near": "Si 1.47 0.34 0.61; W -1.89 0.04 0.71; W -0.94 0.40 -1.95; N -1.83 1.62 -0.62; N 2.46 0.38 -0.79; N 1.82 -0.88 1.75; N -1.00 -0.62 2.49; N 1.14 -2.44 -0.72; N 1.46 1.74 1.62; N -1.07 -1.65 -2.02; N 0.63 1.75 -2.30; N -2.52 -1.99 0.21; W -1.05 -3.06 -0.39; W 0.86 -1.96 -2.49"}, "highest_saddle": {"neighbours_Å": "W 2.01, W 2.03, W 2.06, Si 2.11, N 2.23", "charge_e": -1.2, "cell's_moment_μB": {"with_the_guest": 0.0, "glass_alone": 0.0}, "wavenumbers_per_cm": "390, 588, 621", "partial_volume_Å³": 8.9, "estimated_change_at_a_relaxed_volume_eV": -0.08, "host's_largest_move_Å": "N 0.31", "without_the_guest": "the glass relaxes back", "atoms_near": "W -1.64 0.83 -0.81; W 0.19 -1.62 -1.20; W 1.41 0.75 -1.31; Si 0.55 0.75 1.89; N 1.91 0.93 0.67; N 0.49 -2.30 0.55; N -1.82 -1.27 -0.95; N -0.02 2.22 -1.04; W -2.30 0.31 1.95; N -2.29 1.95 0.63; W -1.64 -2.62 0.93; N 1.11 -0.47 3.02"}, "total_energies_over_the_lowest_site's_on_the_searches'_settings_eV": {"an_even_sample_of_the_places": [["1 Si, 2 W", 2.03], ["5 W", 2.79], ["1 Si, 2 W", 3.03], ["2 N, 4 W", 3.56], ["1 Si, 2 W", 4.06], ["3 W", 4.5], ["1 Si, 3 W", 5.53], ["1 N, 2 W", 5.44], ["1 N, 2 W", 5.87], ["1 N, 2 W", 6.51]], "one_period_of_the_chain": [{"from": "1 Si, 2 W", "site_eV": 0.34, "jump_Å": 3.8, "through": "1 Si, 3 W", "converged_saddle_eV": 3.89}, {"from": "1 Si, 4 W", "site_eV": 2.4, "jump_Å": 0.2, "through": "1 Si, 4 W", "top_eV": 2.76}, {"from": "1 Si, 3 W", "site_eV": 1.8, "jump_Å": 1.5, "through": "2 Si, 2 W", "rough_path's_top_eV": 3.31}, {"from": "1 Si, 2 W", "site_eV": 2.95, "jump_Å": 1.0, "through": "1 Si, 2 W", "top_eV": 3.07}, {"from": "1 Si, 3 W", "site_eV": 2.59, "jump_Å": 2.0, "through": "1 Si, 2 W", "rough_path's_top_eV": 3.82}, {"from": "1 Si, 3 W", "site_eV": 2.56, "jump_Å": 2.5, "through": "1 Si, 3 W", "top_eV": 3.57}, {"from": "1 Si, 3 W", "site_eV": 2.87, "jump_Å": 1.9, "through": "1 Si, 3 W", "rough_path's_top_eV": 3.29}, {"from": "1 Si, 3 W", "site_eV": 1.93, "jump_Å": 1.8, "through": "1 Si, 5 W", "top_eV": 3.07}, {"from": "1 Si, 3 W", "site_eV": 2.66, "jump_Å": 0.1, "through": "1 Si, 3 W", "top_eV": 3.24}, {"from": "1 Si, 3 W", "site_eV": 3.01, "jump_Å": 1.9, "through": "1 Si, 4 W", "top_eV": 4.25}, {"from": "1 Si, 2 W", "site_eV": 1.91, "jump_Å": 1.2, "through": "1 Si, 3 W", "top_eV": 3.2}, {"from": "1 Si, 3 W", "site_eV": 2.87, "jump_Å": 1.0, "through": "1 Si, 3 W", "top_eV": 3.57}, {"from": "3 W", "site_eV": 3.6, "jump_Å": 0.5, "through": "2 W", "top_eV": 3.63}, {"from": "2 W", "site_eV": 3.66, "jump_Å": 2.3, "through": "2 W", "top_eV": 3.83}]}}}}, "run_times": ["r²SCAN relaxation of the glass alone, in VASP, 3 runs (112 atoms): 455 to 638 s each on 16 vCPUs (AMD EPYC).", "a map of the guest's sites and hops on the learned potential PET-MAD-S 1.6, 3 runs (113 atoms): 2,959 to 8,721 s each on 32 vCPUs (AMD EPYC, Intel Xeon).", "r²SCAN single points, relaxations and vibrations at the guest's sites, in VASP, 4 runs (113 atoms): 742 to 1,967 s each on 32 vCPUs (AMD EPYC, Intel Xeon).", "final r²SCAN single point without spin, in VASP, 10 runs (112 to 113 atoms): 570 to 1,079 s each on 32 vCPUs (AMD EPYC, Intel Xeon).", "final r²SCAN single point with spin, in VASP, 5 runs (112 to 113 atoms): 1,193 to 2,889 s each on 32 vCPUs (AMD EPYC, Intel Xeon).", "r²SCAN single points with and without spin, in VASP, 7 runs (113 atoms): 455 to 1,091 s each on 16 vCPUs (AMD EPYC, Intel Xeon).", "final PBEsol single point without spin, in VASP, 10 runs (112 to 113 atoms): 256 to 440 s each on 32 vCPUs (AMD EPYC, Intel Xeon).", "final RPBE single point without spin, in VASP, 10 runs (112 to 113 atoms): 370 to 721 s each on 32 vCPUs (AMD EPYC, Intel Xeon).", "r²SCAN relaxation of the glass with its guest taken out, in VASP, 7 runs (112 atoms): 516 to 1,843 s each on 16 vCPUs (AMD EPYC, Intel Xeon).", "r²SCAN single points, saddles and vibrations along the guest's chains of hops, in VASP, 3 runs (113 atoms): 4,077 to 12,775 s each on 32 vCPUs (AMD EPYC, Intel Xeon).", "the guest in the host's atoms' places, on the learned potential PET-MAD-S 1.6, 3 runs (113 atoms): 2,701 to 3,420 s each on 32 vCPUs (Intel Xeon).", "r²SCAN single points of the guest's gas or crystal, in VASP (2 atoms): 526 s on 16 vCPUs (AMD EPYC).", "PBEsol single points of the guest's gas or crystal, in VASP (2 atoms): 488 s on 16 vCPUs (AMD EPYC).", "RPBE single points of the guest's gas or crystal, in VASP (2 atoms): 416 s on 16 vCPUs (AMD EPYC)."]}